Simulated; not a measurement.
{"formula": "C11H21NO7", "space_group": "P2_1", "property": "spin–orbit splittings at the band edges", "method": {"name": "r²SCAN with spin–orbit coupling", "program": "dft", "known_error": "In our tests on 11 semiconductors with no atom heavier than tellurium, r²SCAN's split-off energies were typically 5% under the measured ones (in Carrier and Wei, arXiv:cond-mat/0403409), while its gaps are usually too narrow, and its spin splittings have had only one test against measurement (Sakano et al., arXiv:1205.3005)."}, "notes": ["The bands, and so the gap, were made self-consistent with spin–orbit coupling, with no atom moved.", "Coordinates of k are in the reciprocal axes of the conventional cell.", "The remaining notes are on the crystal's structure and ground state.", "In a crystal of molecules, the gap in r²SCAN+rVV10 was typically 35 to 45% narrower than by G₀W₀ in our tests."], "values": {"r²SCAN_gap_without_the_coupling_eV": 4.12, "r²SCAN_gap_with_the_coupling_eV": 4.12, "valence_top_at": "near k = (0.5, 0.33, −0.5)", "conduction_bottom_at": "near k = (0.37, 0, −0.5)", "valence_spin_splitting_meV": 0, "conduction_spin_splitting_meV": 1}, "structure": {"cell": {"a": 4.951, "b": 7.866, "c": 16.761, "beta": 95.74}, "sites": [["C", "2a", 0.0224, 0, 0.1908], ["C", "2a", 0.0199, 0.1829, 0.1619], ["C", "2a", 0.0638, 0.4549, 0.557], ["C", "2a", 0.0884, 0.3352, 0.6985], ["C", "2a", 0.1074, 0.1972, 0.8349], ["C", "2a", 0.1202, 0.3754, 0.87], ["C", "2a", 0.2003, 0.4809, 0.4822], ["C", "2a", 0.2245, 0.3544, 0.6222], ["C", "2a", 0.2279, 0.1996, 0.7542], ["C", "2a", 0.3577, 0.7916, 0.6453], ["C", "2a", 0.4206, 0.9522, 0.6915], ["H", "2a", 0.1065, 0.6572, 0.1751], ["H", "2a", 0.0154, 0.9867, 0.704], ["H", "2a", 0.0923, 0.4627, 0.9777], ["H", "2a", 0.1261, 0.7996, 0.3157], ["H", "2a", 0.0873, 0.5691, 0.4415], ["H", "2a", 0.1216, 0.262, 0.2094], ["H", "2a", 0.1363, 0.1914, 0.1097], ["H", "2a", 0.2375, 0.9617, 0.2027], ["H", "2a", 0.1941, 0.7177, 0.0291], ["H", "2a", 0.2116, 0.3579, 0.452], ["H", "2a", 0.1757, 0.7295, 0.6623], ["H", "2a", 0.2406, 0.9663, 0.8694], ["H", "2a", 0.2677, 0.23, 0.5968], ["H", "2a", 0.3109, 0.707, 0.9105], ["H", "2a", 0.3345, 0.4126, 0.882], ["H", "2a", 0.3289, 0.8235, 0.5815], ["H", "2a", 0.4093, 0.5238, 0.4965], ["H", "2a", 0.424, 0.4145, 0.6349], ["H", "2a", 0.4708, 0.6169, 0.0443], ["H", "2a", 0.4442, 0.2296, 0.7651], ["H", "2a", 0.4702, 0.2051, 0.3453], ["O", "2a", -0.0055, 0.3781, 0.9423], ["O", "2a", 0.1053, 0.4959, 0.7372], ["O", "2a", 0.1641, 0.008, 0.4361], ["O", "2a", 0.2477, 0.7485, 0.8563], ["O", "2a", 0.2515, 0.0845, 0.8896], ["O", "2a", 0.3055, 0.6289, 0.0068], ["O", "2a", 0.3453, 0.5087, 0.2965], ["N", "2a", 0.2067, 0.0343, 0.7165]], "relaxed_in": "r²SCAN+rVV10", "starting_structure": "a measured one from the Crystallography Open Database"}, "ground_state": {"method": "r²SCAN+rVV10", "program": "dft", "energy_above_hull_meV_per_atom": 152, "magnetic_order": "none"}, "notes_on_the_results": {"notes": ["Without the coupling, neither edge is a threefold level that lies clear of the other bands, so no split-off energy is given.", "Spins at the valence edge: the band's two branches lie within 1 meV of each other. The edge lies 0.133 Å⁻¹ from the zone-boundary point k = (0.5, 0.5, −0.5), where time reversal makes them meet, and 5.6 meV higher than the band there. That is more than the splitting, so the edge has been moved by something else, and no linear coefficient describes it.", "Spins at the conduction edge: the band's two branches lie within 1 meV of each other. The edge lies 0.159 Å⁻¹ from the zone-boundary point k = (0.5, 0, −0.5), where time reversal makes them meet, and 6.2 meV lower than the band there. That is more than the splitting, so the edge has been moved by something else, and no linear coefficient describes it.", "The remaining notes are on the crystal's structure and ground state.", "Its volume ends 6% smaller than in the measured structure from which it began. The calculation leaves out thermal and zero-point expansion."]}, "run_times": {"this_property": ["r²SCAN single point, 2 runs (80 atoms): 11 s (16 k-points) and 42 s (64 k-points) on 16 vCPUs.", "r²SCAN single point with band energies, 3 runs (80 atoms, 16 k-points): from 19 s (bands at 23 k-points) to 25 s (bands at 45 k-points) on 16 vCPUs (AMD EPYC), summing to 66 s.", "r²SCAN+SOC single point with band energies (80 atoms, 16 k-points, with a search for the band edges over many further k-points): 2.1 min on 16 vCPUs (AMD EPYC).", "Together these used 65 vCPU-minutes."]}}